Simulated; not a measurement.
{"formula": "La3Mg2Co2", "space_group": "C2/m", "property": "magnetic ground state among collinear orders", "method": {"name": "r²SCAN", "program": "dft", "known_error": "On metals of V to Ni other than oxides and halides in our tests, it told rightly whether a magnet has a net moment or is an antiferromagnet in 82 of 96, made strong magnets' net moments 14% too large on average, and gave moments to 13 of 22 that have no magnetic order. Its competing phases and elements may have used any of our builds. Put on one zero, their energies agreed within 0.13 meV per atom in nine of ten, but about one magnetic run in fifty ended in another state."}, "notes": ["The moments are spins alone, and a site's is that within a sphere whose radius is about 0.4 of its atom's shortest bond.", "A label such as La2 counts that element's sites, in the structure's order.", "r²SCAN puts the magnetic metals Cr, Fe and Co too low in energy beside many of their compounds, so one that has been made can seem unstable, most of all where that element is among its competing phases.", "Plain r²SCAN's moments in the antiferromagnetic metals that we tested were about right where the measured ones are large, but 1 to 2 μB too high where those are about 2 μB or less. Plain r²SCAN also gives moments, small or large, to many metals that have no magnetic order."], "caution": "Some of these results are doubtful; see the notes after them.", "values": {"magnetic_order": "antiferromagnetic", "kind_of_order_is_decided_in_this_method": true, "net_moment_μB_per_formula_unit": 0.0, "site_moments_μB": {"La2": [0.05, -0.05], "Mg": [0.04, -0.04], "Co": [1.63, -1.63]}, "list_of_orders": [{"order": "the ground state's order (spins opposed in none of the Co–Co pairs at 2.23 Å, all at 5.29 Å and all at 7.56 Å)", "energy_meV_per_magnetic_atom": -68}, {"order": "spins opposed in none of the Co–Co pairs at 2.23 Å, all at 5.29 Å and none at 7.56 Å", "energy_meV_per_magnetic_atom": -37}, {"order": "spins opposed in none of the Co–Co pairs at 2.23 Å, none at 5.29 Å and all at 7.56 Å", "energy_meV_per_magnetic_atom": -30}, {"order": "parallel spins", "energy_meV_per_magnetic_atom": 0}, {"order": "spins opposed in all of the Co–Co pairs at 2.23 Å, all at 5.29 Å and all at 7.56 Å (1.0 μB on Co)", "energy_meV_per_magnetic_atom": 204}]}, "structure": {"cell": {"a": 12.22, "b": 3.859, "c": 8.723, "beta": 112.98}, "sites": [["La", "2a", 0, 0, 0], ["La", "4i", 0.2112, 0, 0.6882], ["Mg", "4i", 0.481, 0, 0.6624], ["Co", "4i", 0.2978, 0, 0.0437]], "relaxed_in": "r²SCAN", "starting_structure": "a calculated one from the Alexandria database"}, "ground_state": {"method": "r²SCAN", "program": "dft", "energy_above_hull_meV_per_atom": 118}, "notes_on_the_results": {"notes": ["By their coarse meshes of k-points, the list's energies can be several meV off.", "The crystal's relaxation moved far from the starting structure.", "The crystal's relaxation began in space group P-1 with 7 atoms in the primitive cell, and ended within 0.03 Å of the higher symmetry of space group C2/m.", "Spins are parallel out to 3.86 Å, and opposed in all of the Co–Co pairs at 5.29 Å and in none at 5.90 Å. The spins form alternating (1 0 −1) layers, 4.1 Å apart.", "This is the lowest state found from 30 collinear starts. The list's distances and energies, per Co, are from rougher runs with fewer k-points, on one structure close to the final one. With the two compared states relaxed and with the full k-points, this state lies 40 meV per Co below parallel spins. The list leaves out further states, from +148 up."]}}